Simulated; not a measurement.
{"material": "amorphous SiO₂/largely crystalline HfO₂ with an oxide layer of 50% Be and 50% C, at 3.6×10¹⁴ cations/cm²", "family": "thinner and thicker dipole layers between amorphous silica and largely crystalline hafnia", "design": {"dopant": "Be", "codopant": "C", "share": 50, "cations": 4}, "added_cations_1e14_per_cm2": {"Be": 1.81, "C": 1.81}, "method": "Learned potentials made this structure. NEP89 quenched the two films, and PET-MAD relaxed them, and then, with every mass set to 25 u, melted the middle of the stack at 5000 K, held it at 3200 K for 4.5 ps, cooled it to 1400 K in 9 ps and then to 100 K, and relaxed it. r²SCAN at 500 eV (PAW, Γ point, dipole correction) then relaxed it for up to 12 steps, towards 0.12 eV/Å. Atoms tagged 0 stayed where the potentials put them, and those tagged 2 moved as one body. The undoped stacks' and crystalline oxides' values were calculated beforehand in the DFT code, with the same PAW files. A threshold shift is the vacuum step of a blank, which is the same stack with a layer of HfO₂, less this stack's. In trials with C alone, at eight cations a cell, no chain of bonds joined the silica to the hafnia in 12 of 16 cells. The shift of such a cell is that of two separate faces with the oxide between them, and not of a bonded gate stack. About half of the carbon was free CO₂. The blank's layer has as many cations as this one. What HSE06 adds to the blank is taken from a blank with eight. No cell was tested for whether bonds still join the silica to the hafnia.", "check_against_measurements": "At this dose the method failed its check. With La, Al and Y, mean shifts from the blank were 0.165 V off, where predicting no shift gives 0.166, though the three came out in the measured order. From the stack with no layer, which wasn't the check's zero, they were 0.05 V off. The measured values were interpolated or scaled from other doses, and the other elements and quantities are unchecked at this one. No measured shift was compared for Be. No measured shift was compared for C.", "limits": "There is no silicon channel, gate metal or fixed charge, and the layer was put at the interface by hand. The potentials have no explicit long-range electrostatics. PET-MAD's energies favour large dipoles more than r²SCAN's do, so it probably exaggerates differences between layers. The slab's free faces can set its gap. The melt's height is fixed by an assumed volume for each oxide, which the added thickness mostly repeats.", "note": "This is one small glass. Its step scatters from glass to glass by 0.6 to 1.2 V, depending on the layer, so only the mean of many is a prediction. A state's shares are as the DFT code divides it among the atoms, and another division would give other shares.", "zero_of_the_shifts": "The blank only adds HfO₂ to HfO₂, which should shift nothing, yet its vacuum step lies 0.21 ± 0.05 V from that of the stack with no layer, for an unknown cause. So the zero of these shifts is unsure by about that much, and those from the blank were mostly more negative than the measured ones. This layer's mean shift is negative from the blank and positive from the stack with no layer, so the calculation doesn't show which way it moves a threshold.", "threshold_shift_of_all_cells_V": {"mean": -0.078, "standard_error": 0.097, "cells": 120, "mean_from_the_stack_with_no_layer": 0.145}, "r2SCAN": {"vacuum_step_hafnia_less_silica_eV": -2.183, "slab_gap_eV": 3.82, "highest_filled_state_shares": {"O": 0.93, "Si": 0.0, "Hf": 0.07, "C": 0.0, "Be": 0.0}, "lowest_empty_state_shares": {"O": 0.37, "Si": 0.0, "Hf": 0.63, "C": 0.0, "Be": 0.0}, "threshold_shift_V": 0.515, "largest_force_left_eV_per_angstrom": 0.079, "dopants": {"Be": {"effective_coordination_number": 2.88, "oxygen_bond_angstrom": 1.527, "share_of_its_oxygens_on_Si": 0.4, "share_of_its_oxygens_on_Hf": 0.8}, "C": {"effective_coordination_number": 2.0, "oxygen_bond_angstrom": 1.161, "share_of_its_oxygens_on_Si": 0.0, "share_of_its_oxygens_on_Hf": 0.25}}, "Si_O_Si_bridges": 44, "oxygens_on_one_Si": 8, "O_O_bonds": 0}, "structure_from_the_learned_potentials": {"cell_angstrom": [10.5, 10.5, 28.0], "elements": "O O O Si O O Si O O Si Si Si O O Si Si O Si O Si O Si Si Si O O Si O Si O O O Si Si O O Si O O Si O O Si O O O O O O O O O O Si O Si Si O O Si O O O O O O O O Si O O O O O O O Hf Hf Hf Hf Hf Hf O Hf O Hf O O O O Hf O Hf O O O Hf O O Hf O O O O O O Hf Hf O O O O Hf Hf O O O O O O O O O O Hf O O O O O Hf Hf Hf Hf O Hf O Hf O O O O O Hf C O O C O Be O O Be O", "tags": "1001000010000011101111011111001000101000010000101111001100011000011101012112222121111112122211222211221111112121212121112122212122112222121212211111111111", "positions_angstrom": [[0.071, 9.682, 13.98], [1.394, 6.51, 7.58], [8.62, 4.161, 5.323], [0.608, 6.711, 11.155], [8.257, 10.079, 8.862], [5.277, 7.773, 5.794], [3.845, 8.242, 6.362], [9.301, 0.424, 6.761], [5.032, 8.527, 10.15], [4.896, 7.31, 9.073], [1.675, 0.043, 8.948], [8.517, 4.153, 8.451], [9.757, 8.275, 7.494], [2.667, 0.768, 7.911], [8.181, 9.947, 10.473], [6.798, 2.102, 11.28], [4.022, 4.622, 12.051], [6.628, 7.547, 6.648], [4.419, 6.006, 9.882], [3.354, 0.968, 11.2], [4.11, 1.834, 10.05], [7.34, 7.901, 12.253], [4.367, 3.67, 6.365], [4.702, 8.722, 11.728], [9.544, 10.086, 11.382], [10.168, 5.67, 11.911], [4.924, 4.082, 15.612], [0.642, 8.079, 12.018], [2.022, 5.938, 6.198], [6.277, 7.185, 8.215], [7.686, 8.429, 10.751], [3.202, 4.806, 6.231], [3.911, 0.792, 6.901], [8.727, 9.536, 7.412], [6.443, 2.689, 9.796], [3.847, 7.892, 7.966], [10.007, 9.082, 12.609], [3.892, 2.138, 5.943], [4.679, 3.568, 7.955], [0.535, 7.675, 8.301], [0.061, 2.708, 6.492], [10.3, 1.983, 18.448], [7.195, 4.681, 5.993], [7.486, 8.92, 6.581], [1.434, 8.998, 8.544], [0.747, 5.16, 5.481], [9.776, 7.184, 18.398], [3.81, 9.864, 6.12], [0.015, 7.083, 9.698], [7.104, 0.526, 11.074], [5.995, 8.676, 12.716], [3.064, 2.087, 12.352], [7.202, 4.192, 7.531], [10.064, 4.243, 6.142], [8.641, 4.299, 13.864], [3.598, 5.981, 11.301], [5.148, 2.332, 8.883], [7.341, 6.294, 5.932], [0.371, 0.977, 8.747], [4.193, 3.187, 12.795], [2.095, 0.245, 10.489], [2.702, 7.331, 5.608], [9.688, 4.899, 7.594], [8.979, 2.593, 8.567], [5.714, 4.137, 5.515], [2.032, 5.985, 10.967], [7.08, 6.323, 12.231], [8.309, 4.798, 9.891], [9.943, 1.676, 7.616], [3.856, 7.375, 12.111], [5.21, 1.019, 7.897], [4.105, 10.211, 11.916], [9.981, 0.799, 22.677], [3.469, 7.888, 14.921], [1.182, 8.885, 17.167], [1.231, 3.192, 20.661], [2.984, 4.609, 21.143], [1.231, 1.947, 22.249], [8.237, 7.191, 22.252], [8.403, 4.937, 11.864], [6.483, 4.61, 21.142], [9.964, 2.216, 16.035], [4.387, 5.412, 16.392], [7.979, 8.059, 18.566], [9.819, 4.456, 18.976], [1.619, 7.713, 18.704], [4.747, 0.387, 17.531], [8.243, 8.441, 20.67], [10.076, 7.104, 15.617], [1.233, 5.72, 20.862], [9.984, 9.855, 21.155], [1.235, 8.441, 20.669], [1.182, 0.36, 18.274], [8.642, 8.294, 13.137], [9.987, 8.488, 22.632], [2.983, 8.49, 22.625], [8.232, 1.944, 22.247], [2.981, 3.242, 22.618], [8.196, 1.988, 16.978], [7.995, 3.532, 18.409], [9.982, 3.24, 22.623], [4.732, 0.471, 20.858], [9.938, 9.969, 19.102], [6.873, 9.73, 19.029], [6.536, 6.864, 18.254], [4.916, 2.965, 16.82], [4.779, 5.88, 18.257], [10.14, 5.736, 16.994], [4.734, 5.724, 20.854], [8.446, 4.589, 16.646], [6.48, 3.241, 22.613], [3.336, 4.289, 18.98], [2.981, 9.858, 21.151], [8.255, 0.524, 18.423], [2.988, 6.047, 22.671], [6.233, 4.37, 18.958], [8.235, 0.468, 20.863], [0.473, 0.561, 16.34], [2.564, 1.934, 18.34], [0.617, 3.807, 16.532], [2.982, 0.801, 22.674], [5.627, 2.5, 12.355], [1.23, 0.469, 20.864], [4.73, 3.197, 20.659], [6.482, 9.858, 21.151], [6.711, 1.881, 18.921], [6.484, 6.047, 22.67], [4.03, 3.471, 14.383], [8.238, 3.192, 20.661], [8.235, 5.72, 20.859], [10.192, 9.062, 15.813], [4.683, 2.477, 18.672], [4.731, 1.947, 22.243], [4.736, 7.194, 22.249], [9.983, 6.045, 22.675], [9.984, 4.607, 21.147], [2.585, 9.706, 19.103], [1.234, 7.192, 22.253], [1.397, 5.752, 17.973], [6.485, 8.489, 22.623], [3.478, 7.23, 18.607], [4.734, 8.446, 20.667], [6.48, 0.801, 22.671], [1.32, 3.641, 18.464], [4.564, 0.383, 16.374], [9.338, 1.822, 14.288], [8.121, 2.82, 11.917], [4.538, 7.994, 15.345], [8.503, 9.443, 16.995], [7.811, 4.513, 15.15], [4.358, 0.34, 15.248], [5.596, 8.146, 15.8], [8.675, 2.809, 13.427], [6.36, 4.346, 15.026]]}, "structure_after_r2SCAN": {"cell_angstrom": [10.5, 10.5, 28.0], "elements": "O O O Si O O Si O O Si Si Si O O Si Si O Si O Si O Si Si Si O O Si O Si O O O Si Si O O Si O O Si O O Si O O O O O O O O O O Si O Si Si O O Si O O O O O O O O Si O O O O O O O Hf Hf Hf Hf Hf Hf O Hf O Hf O O O O Hf O Hf O O O Hf O O Hf O O O O O O Hf Hf O O O O Hf Hf O O O O O O O O O O Hf O O O O O Hf Hf Hf Hf O Hf O Hf O O O O O Hf C O O C O Be O O Be O", "tags": "1001000010000011101111011111001000101000010000101111001100011000011101012112222121111112122211222211221111112121212121112122212122112222121212211111111111", "positions_angstrom": [[0.21, 9.581, 13.894], [1.394, 6.51, 7.58], [8.62, 4.161, 5.323], [0.634, 6.656, 11.107], [8.257, 10.079, 8.862], [5.277, 7.773, 5.794], [3.845, 8.242, 6.362], [9.301, 0.424, 6.761], [5.046, 8.523, 10.149], [4.896, 7.31, 9.073], [1.675, 0.043, 8.948], [8.517, 4.153, 8.451], [9.757, 8.275, 7.494], [2.667, 0.768, 7.911], [8.194, 9.91, 10.462], [6.831, 2.057, 11.247], [4.046, 4.591, 12.035], [6.628, 7.547, 6.648], [4.454, 5.995, 9.879], [3.37, 0.941, 11.188], [4.111, 1.834, 10.051], [7.379, 7.872, 12.254], [4.367, 3.67, 6.365], [4.729, 8.7, 11.726], [9.582, 10.046, 11.333], [10.198, 5.622, 11.875], [5.136, 3.954, 15.481], [0.685, 8.03, 11.948], [2.022, 5.938, 6.198], [6.277, 7.185, 8.215], [7.709, 8.389, 10.747], [3.202, 4.806, 6.231], [3.911, 0.792, 6.901], [8.727, 9.536, 7.412], [6.464, 2.652, 9.773], [3.847, 7.892, 7.966], [10.064, 9.038, 12.538], [3.892, 2.138, 5.943], [4.679, 3.568, 7.955], [0.535, 7.675, 8.301], [0.061, 2.708, 6.492], [10.751, 1.673, 18.267], [7.195, 4.681, 5.993], [7.486, 8.92, 6.581], [1.434, 8.998, 8.544], [0.747, 5.16, 5.481], [10.05, 6.868, 18.16], [3.81, 9.864, 6.12], [0.011, 7.039, 9.673], [7.121, 0.477, 11.082], [6.029, 8.645, 12.707], [3.073, 2.056, 12.343], [7.202, 4.192, 7.531], [10.064, 4.243, 6.142], [8.87, 4.162, 13.804], [3.625, 5.955, 11.288], [5.148, 2.332, 8.883], [7.341, 6.294, 5.932], [0.371, 0.977, 8.747], [4.229, 3.142, 12.743], [2.104, 0.227, 10.488], [2.702, 7.331, 5.608], [9.688, 4.899, 7.594], [8.979, 2.593, 8.567], [5.714, 4.137, 5.515], [2.066, 5.949, 10.928], [7.145, 6.289, 12.276], [8.307, 4.798, 9.893], [9.943, 1.676, 7.616], [3.89, 7.344, 12.109], [5.21, 1.019, 7.897], [4.122, 10.185, 11.91], [10.285, 0.475, 22.489], [3.263, 7.589, 14.888], [1.483, 8.575, 17.0], [1.536, 2.868, 20.473], [3.288, 4.285, 20.955], [1.535, 1.622, 22.061], [8.541, 6.867, 22.064], [8.439, 4.891, 11.854], [6.787, 4.286, 20.954], [10.315, 1.883, 15.757], [4.6, 5.25, 16.298], [8.274, 7.779, 18.376], [10.122, 4.126, 18.786], [1.85, 7.374, 18.53], [5.123, 0.138, 17.18], [8.547, 8.116, 20.482], [10.404, 6.812, 15.373], [1.537, 5.396, 20.674], [10.288, 9.531, 20.967], [1.539, 8.117, 20.481], [1.543, 0.043, 18.068], [8.696, 8.289, 13.116], [10.291, 8.164, 22.444], [3.287, 8.165, 22.437], [8.537, 1.62, 22.059], [3.285, 2.918, 22.43], [8.613, 1.747, 16.814], [8.285, 3.289, 18.214], [10.286, 2.916, 22.435], [5.036, 0.147, 20.67], [10.245, 9.68, 18.912], [7.189, 9.45, 18.849], [6.803, 6.632, 18.058], [5.245, 2.803, 16.65], [5.067, 5.623, 18.16], [10.425, 5.428, 16.731], [5.038, 5.4, 20.666], [8.609, 4.438, 16.528], [6.784, 2.917, 22.425], [3.638, 3.977, 18.802], [3.285, 9.534, 20.963], [8.566, 0.247, 18.235], [3.292, 5.723, 22.483], [6.529, 4.114, 18.805], [8.539, 0.143, 20.675], [0.801, 0.243, 16.144], [2.933, 1.623, 18.108], [0.86, 3.513, 16.303], [3.286, 0.477, 22.486], [5.654, 2.457, 12.304], [1.534, 0.145, 20.676], [5.034, 2.873, 20.471], [6.786, 9.534, 20.963], [7.013, 1.612, 18.682], [6.788, 5.723, 22.482], [4.126, 3.388, 14.338], [8.542, 2.868, 20.473], [8.539, 5.396, 20.671], [10.473, 8.757, 15.661], [4.973, 2.209, 18.463], [5.035, 1.623, 22.055], [5.04, 6.869, 22.061], [10.287, 5.721, 22.487], [10.288, 4.283, 20.959], [2.904, 9.375, 18.922], [1.538, 6.868, 22.065], [1.657, 5.43, 17.757], [6.789, 8.165, 22.435], [3.685, 6.847, 18.619], [5.038, 8.122, 20.479], [6.784, 0.476, 22.483], [1.613, 3.321, 18.253], [4.934, 0.224, 16.024], [9.575, 1.647, 14.036], [8.164, 2.768, 11.861], [4.342, 7.758, 15.275], [8.794, 9.169, 16.814], [7.99, 4.362, 15.042], [4.732, 0.272, 14.893], [5.413, 7.975, 15.677], [8.877, 2.704, 13.284], [6.537, 4.243, 14.822]]}, "run_times": ["melt and quench of 2 cells with the learned potential PET-MAD, 64 runs (154 atoms): 2,190 to 4,213 s each on 4 vCPUs (AMD EPYC, Intel Xeon).", "r²SCAN relaxation, 121 runs (154 atoms): 111 to 4,008 s each on 16 vCPUs (AMD EPYC, Intel Xeon).", "HSE06 single point, 4 runs (154 atoms): 328 to 388 s each on 16 vCPUs (AMD EPYC)."]}